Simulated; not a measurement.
{"formula": "Ba2MgP2", "space_group": "Ibam", "property": "electronic permittivity and Born charges", "method": {"name": "HSE06 perturbation theory, with the ions held, on the structure from r²SCAN+rVV10", "program": "dft", "known_error": "In our tests of HSE06 on 19 crystals without moments, the electronic permittivity was typically 2% from the measured one, and at worst 35% too low."}, "notes": ["The indices and the reflectance, at normal incidence, hold well below the gap and above the vibrations, and the polarisability is by Clausius and Mossotti's relation. A single permittivity is a mean over directions, and the single index and the reflectance follow from the mean electronic permittivity. The principal indices are listed lowest first, and the birefringence is their spread.", "Tensors have x along a and y in the plane of a and b, and a Born tensor is that of the atom at its site's listed position, with a row for each direction of the field.", "The structure's stability wasn't tested in HSE06."], "caution": "Some of these results are doubtful; see the notes after them.", "values": {"electronic_permittivity": 7.27, "refractive_index": 2.7, "principal_refractive_indices": [2.635, 2.643, 2.805], "birefringence": 0.171, "reflectance_below_the_gap": 0.211, "electronic_polarisability_Å3_per_formula_unit": 24.0, "electronic_permittivity_tensor": [[6.99, 0, 0], [0, 6.94, 0], [0, 0, 7.87]], "born_charges_e": [{"site": "Ba", "mean": 2.58, "tensor": [[2.48, 0.32, 0], [0.04, 2.58, 0], [0, 0, 2.68]]}, {"site": "Mg", "mean": 1.61, "tensor": [[1.58, 0, 0], [0, 1.19, 0], [0, 0, 2.06]]}, {"site": "P", "mean": -3.39, "tensor": [[-3.27, -0.46, 0], [-0.42, -3.18, 0], [0, 0, -3.72]]}]}, "structure": {"cell": {"a": 7.023, "b": 13.079, "c": 6.462}, "sites": [["Ba", "8j", 0.1725, 0.3564, 0], ["Mg", "4a", 0, 0, 0.25], ["P", "8j", 0.2095, 0.1078, 0]], "relaxed_in": "r²SCAN+rVV10", "starting_structure": "a calculated one from the Alexandria database"}, "ground_state": {"method": "r²SCAN+rVV10", "program": "dft", "energy_above_hull_meV_per_atom": 0, "magnetic_order": "none"}, "notes_on_the_results": {"notes": ["Those differ slightly, which adds to the error of any difference between the runs, and can by itself fail a check.", "The field's k-mesh was a little too coarse. So HSE06's response is corrected by two thirds of the change that r²SCAN shows from that mesh to a converged one, since HSE06's electronic permittivity changed by about that share in our tests. Uncorrected, the mean electronic permittivity is 7.08.", "Where the gap without exact exchange is narrow or closed, as it is here, HSE06's electronic permittivity can be far off.", "The remaining notes are on the crystal's structure and ground state.", "At its size, the gap in r²SCAN+rVV10 is typically 20 to 40% too narrow, by our tests, and can be under half the real one."]}, "run_times": {"this_property": ["HSE06 single point (10 atoms, 32 k-points): 16 s on 16 vCPUs (AMD EPYC).", "HSE06 DFPT permittivity and Born charges with their ground state (10 atoms, 32 k-points): 12 min on 32 vCPUs (Intel Xeon).", "r²SCAN DFPT permittivity and Born charges with their ground state (10 atoms, 32 k-points): 34 s on 16 vCPUs (Intel Xeon).", "r²SCAN DFPT permittivity and Born charges with their ground state (10 atoms, 75 k-points, 7×7×7 k-mesh for the density and further k-points of its own for the field's response): 53 s on 16 vCPUs (AMD EPYC).", "Together these used 7.0 vCPU-hours."]}}